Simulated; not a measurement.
{"formula": "KCu2HfBr8", "space_group": "P-1", "property": "relaxed structure and formation energy", "method": {"name": "r²SCAN+U+rVV10 (U = 3 eV on Cu)", "program": "dft", "known_error": "On oxides, oxysalts and halides of mono- and divalent Cu in our tests, each left out of the fit of its elements' energies, it missed measured formation enthalpies by 0.02 eV per atom on average. Its competing phases and elements may have used any of our builds. Put on one zero, their energies agreed within 0.13 meV per atom in nine of ten, but about one magnetic run in fifty ended in another state."}, "notes": ["The values with spin–orbit coupling rest on a further run, with no atom moved and the spins started along c. All the others leave it out.", "The hull is built from a list of measured and predicted phases of these elements, in the same method. Most of those were relaxed by a learned potential and then loosely by DFT, which in a few left the potential's cell as it was.", "The energies of the metals with a U, and of O₂, F₂ and Cl₂, each have a shift that is fitted to measured formation enthalpies.", "A label such as Br1 counts that element's sites, in the structure's order.", "Our list of phases has no other structure of this formula, so none was compared.", "Its gap is called direct or indirect in the zone of the magnetic cell, which is twice as large as the crystal's primitive cell and folds its bands.", "r²SCAN+U+rVV10 can choose the wrong magnetic order, or give one to a crystal that really has none."], "caution": "Some of these results are doubtful; see the notes after them.", "structure": {"cell": {"a": 6.465, "b": 6.82, "c": 8.835, "alpha": 69.79, "beta": 80.19, "gamma": 81.05}, "sites": [["K", "1a", 0, 0, 0], ["Cu", "2i", 0.5244, 0.4776, 0.1817], ["Hf", "1g", 0, 0.5, 0.5], ["Br", "2i", 0.0902, 0.5058, 0.7806], ["Br", "2i", 0.1442, 0.8554, 0.3545], ["Br", "2i", 0.3725, 0.2964, 0.4524], ["Br", "2i", 0.489, 0.7782, 0.9501]], "relaxed_in": "r²SCAN+U+rVV10 (U = 3 eV on Cu)", "before_relaxation": {"source": "a calculated one from the Alexandria database", "space_group": "P-1", "cell": {"a": 6.743, "b": 7.031, "c": 8.973, "alpha": 71.61, "beta": 81.8, "gamma": 83.74}, "sites": [["K", "1a", 0, 0, 0], ["Cu", "2i", 0.498, 0.4769, 0.1788], ["Hf", "1g", 0, 0.5, 0.5], ["Br", "2i", 0.1141, 0.5037, 0.77], ["Br", "2i", 0.1418, 0.8447, 0.3585], ["Br", "2i", 0.3523, 0.3091, 0.4387], ["Br", "2i", 0.4935, 0.7727, 0.9627]]}}, "values": {"formation_energy_eV_per_atom": -1.161, "energy_above_hull_meV_per_atom": 50, "band_gap_eV": 0.29, "gap_is_direct": false, "least_direct_gap_eV": 0.39, "density_g_per_cm3": 4.56, "volume_Å3_per_atom": 29.85, "magnetic_order": "antiferromagnetic", "kind_of_order_is_decided_in_this_method": true, "net_moment_μB_per_formula_unit": 0.0, "formation_energy_with_spin_orbit_eV_per_atom": -1.157, "band_gap_with_spin_orbit_eV": 0.29, "dimensions_of_bonding": 3, "is_polar": false, "nearest_neighbours_Å": {"Cu–Br": 2.36, "Hf–Br": 2.56, "K–Br": 3.2}, "neighbours": {"K": "8 Br (6 at 3.20 to 3.41 and 2 at 3.99 Å) [2 more Br at 4.36 Å]", "Cu": "4 Br at 2.36 to 2.59 Å [CuBr₄, with angles of 97 to 145°]", "Hf": "6 Br (2 at 2.56, 2 at 2.63 and 2 at 2.66 Å) [HfBr₆ octahedron]", "Br1": "1 Cu at 2.59 Å, 1 Hf at 2.66 Å (Cu–Br–Hf 120°) and 1 K at 3.41 Å", "Br2": "1 Hf at 2.56 Å and 1 K at 3.20 Å", "Br3": "1 Cu at 2.40 Å and 1 Hf at 2.63 Å (Cu–Br–Hf 107°)", "Br4": "2 Cu at 2.36 and 2.43 Å (83° apart) and 2 K at 3.31 and 3.99 Å"}, "shortest_distances_of_other_pairs_Å": {"Cu–Cu": 3.18}, "lowest_mixture_of_other_formulas": [{"formula": "K2HfBr6", "space_group": "P2_1/c", "share_of_atoms": 0.375, "formation_energy_eV_per_atom": -1.826, "structure_is_from": "Alexandria"}, {"formula": "Cu3Br4", "space_group": "P-43m", "share_of_atoms": 0.292, "formation_energy_eV_per_atom": -0.489, "structure_is_from": "OQMD"}, {"formula": "HfBr4", "space_group": "P2/c", "share_of_atoms": 0.208, "formation_energy_eV_per_atom": -1.57, "structure_is_by_analogy": true}, {"formula": "CuBr2", "space_group": "C2/m", "share_of_atoms": 0.125, "formation_energy_eV_per_atom": -0.451, "structure_is_from": "the Materials Project"}], "energy_above_that_mixture_meV_per_atom": 50}, "notes_on_the_results": {"notes": ["DFT reaches this structure both by itself and after a learned potential has taken the relaxation's first steps. No distortion of lower symmetry was looked for, except any that an order of spins or orbitals brings, so the crystal may be unstable against one.", "Through its 4 Br, Cu shares an edge with 1 Cu, and corners with 2 Hf. Through its 6 Br, Hf shares corners with 4 Cu. That count leaves out K.", "The formation energy is relative to bcc K, Cu's fitted energy, hcp Hf and solid Br₂.", "Occupations of the d shells' natural orbitals, out of 1 for each spin, with U = 3 eV on Cu: Cu, majority 1.00 × 3, 0.99 × 2 and minority 1.00 × 3, 0.99, 0.75.", "The electrons with a U may settle in several states, and this is the lowest that a search found in this cell.", "Where a spin is spread over several atoms, as here, the gap in r²SCAN+U+rVV10 was mostly from a tenth to nearly all of HSE06's in our tests."]}, "run_times": {"relaxation_and_ground_state": ["The learned potential PET-MAD, first guess at the structure, which DFT may not use (12 atoms): 11 s on 4 vCPUs (Intel Xeon).", "r²SCAN+U+rVV10 single point, 24 runs: from 12 s (12 atoms, 32 k-points, spin-polarised) to 1.9 min (48 atoms, 24 k-points, spin-polarised, light settings) on 16 vCPUs, summing to 13 min.", "r²SCAN+U+rVV10 search for the lowest filling of the orbitals, 3 runs (spin-polarised, light settings): from 45 s (12 atoms, 12 k-points) to 71 s (24 atoms, 4 k-points) on 4 vCPUs (Intel Xeon), summing to 3.0 min.", "r²SCAN+U+rVV10 relaxation, 3 runs (12 atoms, spin-polarised): from 15 s (36 k-points, 2 steps) to 2.1 min (120 k-points, 6 steps) on 16 vCPUs (Intel Xeon), summing to 3.1 min.", "r²SCAN+U+rVV10 single point with band energies, 3 runs (24 atoms, spin-polarised): from 26 s (24 k-points, bands at 13 k-points) to 1.7 min (140 k-points, bands at 29 k-points) on 16 vCPUs, summing to 3.4 min.", "r²SCAN+U+rVV10+SOC single point with band energies (24 atoms, 24 k-points, bands at 13 k-points): 85 s on 16 vCPUs (Intel Xeon).", "Together these used 5.7 vCPU-hours."]}}